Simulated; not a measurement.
{"formula": "BaNi(SeO3)2", "space_group": "C2/c", "property": "band gap and magnetic moments under pressure", "method": {"name": "r²SCAN+U (U = 2.4 eV on Ni), from cells of slightly less and more volume with the shape and atoms relaxed, at 0 K", "program": "dft", "known_error": "In our tests of r²SCAN on nine mostly stiff crystals without moments, the gap's dE/d ln V was on average 1.0 eV from the measured one and its dE/dP 7 meV per GPa, though a soft crystal's error per GPa can be many times that, and those tests say nothing of a magnet's slopes."}, "notes": ["The remaining notes are on the crystal's structure and ground state.", "In our tests on oxides of divalent Mn or Ni, the gap in r²SCAN with a U was mostly too narrow, by up to 1.8 eV.", "r²SCAN+U can choose the wrong magnetic order, or give one to a crystal that really has none."], "caution": "The crystal's structure or ground state is in some doubt; see the notes after the results.", "values": {"gap_slope_with_pressure_meV_per_GPa": 54.0, "gap_slope_with_log_volume_eV": -2.18, "least_direct_gap_slope_with_log_volume_eV": -2.72, "log_moment_slope_with_log_volume": -0.09, "hydrostatic_bulk_modulus_GPa": 40.4}, "structure": {"cell": {"a": 7.824, "b": 5.202, "c": 15.921, "beta": 97.52}, "sites": [["Ba", "4e", 0, 0.0185, 0.25], ["Ni", "4a", 0, 0, 0], ["Se", "8f", 0.1619, 0.4965, 0.4104], ["O", "8f", 0.0676, 0.209, 0.906], ["O", "8f", 0.0062, 0.2949, 0.0811], ["O", "8f", 0.189, 0.4592, 0.3084]], "relaxed_in": "r²SCAN+U (U = 2.4 eV on Ni)", "starting_structure": "a calculated one from the Open Quantum Materials Database"}, "ground_state": {"method": "r²SCAN+U", "program": "dft", "energy_above_hull_meV_per_atom": 68, "band_gap_eV": 2.43, "magnetic_order": "ferromagnetic", "kind_of_order_is_decided_in_this_method": false}, "notes_on_the_results": {"notes": ["With 2% less and more volume (steps of 0.02 in ln V), and the shape and atoms relaxed, in the same magnetic order, the pressure changes by +0.87 and −0.75 GPa, which is a bulk modulus of 40.4 GPa. Each 1% of volume changes a by 0.55%, b by 0.25% and c by 0.11%, and the angles too.", "The r²SCAN+U gap changes by +44 meV when squeezed and by −43 meV when stretched, so dE/d ln V is −2.18 eV and dE/dP is 54.0 meV per GPa.", "The least direct gap changes by +56 meV when squeezed and by −53 meV when stretched, so its dE/d ln V is −2.72 eV and its dE/dP is 67.2 meV per GPa.", "The integral of the spin density's size, which is 0.21 μB per atom, changes by +0.19% when squeezed and by −0.18% when stretched, so d ln m/d ln V is −0.09. The net moment doesn't change.", "The remaining notes are on the crystal's structure and ground state.", "The crystal lies 68 meV per atom above another structure of this formula, one built by analogy with a form of BaCoSe₂O₆, in space group Pnma.", "The magnetic order is undecided, since the lowest states are too close to rank with confidence."]}, "run_times": {"this_property": ["r²SCAN+U relaxation in a fixed cell, 9 runs (20 atoms, 128 k-points, spin-polarised): from 26 s (1 step) to 2.3 min (5 steps) on 16 vCPUs, summing to 12 min.", "r²SCAN+U single point with band energies, 3 runs (20 atoms, 128 k-points, spin-polarised): from 40 s (bands at 40 k-points) to 57 s (bands at 39 k-points) on 16 vCPUs (Intel Xeon), summing to 2.4 min.", "Together these used 3.9 vCPU-hours."]}}